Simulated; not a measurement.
{"formula": "SrSbS2F", "space_group": "P-1", "property": "point defect", "of": {"defect": "S on F's site", "site": ["F", "2i", 0.0001, 0.2489, 0.9993]}, "method": {"name": "r²SCAN+rVV10 supercell at one k-point, searched from several starting structures in PBEsol, relaxed in VASP, given its energies by single points in our DFT code, corrected for its size, and set against HSE06's band edges", "program": "VASP 6.6.1 for the supercells' structures, with our DFT code for their energies, our DFT code for the band edges and the permittivity, and pydefect 0.10.1 for the correction", "known_error": "This sort of defect wasn't checked systematically, but donors' levels deeper than 0.1 eV were 0.4 eV from measured ones on average, and anion vacancies' 0.6 eV; formation energies were 0.5 eV off for Schottky and Frenkel pairs, nearly all in halides, and a like calculation of neutral oxygen vacancies was 0.8 eV off. All those tests but the oxygen vacancies' had VASP's energies for the supercells, and not our DFT code's. The cells weren't relaxed again in our DFT code, which would usually change the energies only slightly. A capture's relaxation and emission peak are more sensitive to that."}, "notes": ["Charges from +3 to −1 were calculated, in a supercell of 80 atoms whose images lie 11.7 Å apart. There, at one mean-value k-point, away from Γ, VASP relaxed 17 defect structures with PBEsol, and then, with r²SCAN+rVV10, the best at each charge that the defect held. A relaxation stops, often at its first step in the second functional, once it is predicted to gain under 4 meV more in the first or 8 meV in the second, and that gain is counted. One that runs out of steps may have up to 50 meV left. The size correction (after Kumagai and Oba) uses a static permittivity of 10.0 to 14.3 by axis. Of two sites it is on the one that is lowest at a charge of −1, by 0.02 eV in PBEsol. Its other charges were started only there, and on another site its levels may differ.", "F₂ is taken as no richer than at 1000 K and 1 bar, and all else is at 0 K.", "The remaining notes are on the crystal's structure and ground state.", "The gap in r²SCAN+rVV10 is typically 20 to 30% too narrow, by our tests."], "caution": "Some of these results are doubtful; see the notes after them.", "values": {"host_band_gap_eV": 2.06, "stable_charges": [3, 1, -1], "further_charges_may_be_stable": true, "transition_levels": [{"charges": "+3/+1", "above_valence_band_eV": 0.42, "below_conduction_band_eV": 1.64}, {"charges": "+1/-1", "above_valence_band_eV": 1.45, "below_conduction_band_eV": 0.61}], "formation_energy_with_fermi_level_at_valence_band_top_eV": {"+3": null, "+2": 0.92, "+1": null, "0": 2.61, "-1": 4.0}, "formation_energy_with_fermi_level_in_mid_gap_eV": 2.12, "growth_for_these_energies": {"favours_the_defect": "most", "chemical_potentials_from_elements_at_0_K_eV": {"S": 0.0, "F": -3.96}, "in_equilibrium_with": ["elemental S", "solid Sr₆Sb₆S₁₇ from the Materials Project"]}, "opposite_growth": {"chemical_potentials_from_elements_at_0_K_eV": {"S": -0.53, "F": -3.91}, "in_equilibrium_with": ["elemental Sb", "solid SrF₂ from the Materials Project", "solid Sb₂S₃ from the Materials Project"], "adds_to_formation_energy_eV": 0.58}, "capture_of_a_carrier": {"charge_before": -1, "captures": "hole", "zero_phonon_line_eV": 1.39, "relaxation_energy_eV": 0.43, "mean_phonon_energy_meV": 26, "huang_rhys_factor": 16.9, "classical_barrier_to_nonradiative_capture_eV": 0.52, "emission_peak_if_radiative_eV": 0.95, "emission_width_at_300_K_eV": 0.37}}, "structure": {"cell": {"a": 5.785, "b": 5.857, "c": 13.34, "alpha": 85.58, "beta": 86.12, "gamma": 89.84}, "sites": [["Sr", "2i", 0.2318, 0.4792, 0.106], ["Sr", "2i", 0.2682, 0.0162, 0.8939], ["Sb", "2i", 0.2295, 0.9635, 0.3688], ["Sb", "2i", 0.2735, 0.5975, 0.6318], ["S", "2i", 0.1599, 0.3813, 0.3772], ["S", "2i", 0.2186, 0.9615, 0.1909], ["S", "2i", 0.2809, 0.5278, 0.8093], ["S", "2i", 0.335, 0.0203, 0.6291], ["F", "2i", 0.0001, 0.2489, 0.9993], ["F", "2i", 0.5, 0.2516, 0.9992]], "relaxed_in": "r²SCAN+rVV10", "starting_structure": "a calculated one from the Open Quantum Materials Database"}, "ground_state": {"method": "r²SCAN+rVV10", "program": "our DFT code", "energy_above_hull_meV_per_atom": 0, "magnetic_order": "none"}, "notes_on_the_results": {"notes": ["Aligned by the mean electrostatic potential, HSE06's valence-band top lies 0.31 eV below r²SCAN+rVV10's, and its conduction-band bottom 0.16 eV above r²SCAN+rVV10's, whose gap is 1.59 eV with the supercell's settings. These values leave out spin–orbit coupling, which hardly changes the ground state's gap. Unless it is said below, a deep level stays put while those edges move, so its depth changes by that edge's shift.", "The formation energies and levels are from single points in our DFT code with r²SCAN+rVV10, at the same k-point, on the structures that VASP relaxed: the perfect cell's and the defect's at charges of +3, +2, +1, 0 and −1, and also as the trapped electron distorts it. The elements' energies are our DFT code's too, as the chemical potentials are. The structures, the spins, the orbitals that decide which states count and the relaxation that follows a capture are VASP's. So are r²SCAN's own gap and band edges above, and the energy by which the perfect crystal traps a carrier, which therefore compares only roughly with the energies here.", "The level (+3/+1) takes more than one electron at once (negative U), and there the charge +2 lies 0.24 eV higher. The level (+1/−1) takes more than one electron at once, but there the charge 0 lies 0.07 eV higher, so near that a negative U isn't shown.", "At a charge of −1, it has 4 Sr at 2.69 Å and 4 F at 3.05 to 3.10 Å, where F had 4 Sr at 2.49 Å and 4 F at 2.89 to 2.94 Å. At a charge of +1, it has 1 S at 2.06 Å and 2 F at 2.83 to 2.93 Å, where F had 4 Sr at 2.49 Å and 4 F at 2.89 to 2.94 Å (of which 4 Sr are now 2.73 to 3.33 Å away and 2 F are now 3.26 to 3.31 Å away), and lies 0.9 Å off the site. At a charge of +3, it has 2 S at 2.01 to 2.11 Å, where F had 4 Sr at 2.49 Å and 4 F at 2.89 to 2.94 Å (of which 4 Sr are now 2.72 to 4.83 Å away and 4 F are now 3.22 to 4.17 Å away), and lies 2.5 Å off the site, and one S atom has moved 1.2 Å away from the defect's site.", "At a charge of −1 the defect can capture a hole from the valence-band top, which frees 1.39 eV. The atoms then move, by 5.8 amu^½ Å in mass-weighted distance, and give 0.43 eV to phonons, so the emission peaks at 0.95 eV. Of that relaxation, 0.13 eV is the correction for the cell's size, mostly for the ions' polarisation beyond it. The motion and its forces are only those within the cell. By the forces that set off that motion, the phonons' mean energy is 26 meV, and so the Huang–Rhys factor is 17. That makes the band 0.25 eV wide at half its height in the cold, and 0.37 eV at 300 K. The two states' parabolas cross 0.52 eV up, which is the classical barrier to capture without light. Any error in HSE06's gap passes into these energies. This capture is at the level (0/−1), 1.39 eV above the valence-band top and 0.67 eV below the conduction-band bottom. That isn't among the levels above, since the state at a charge of 0 misses being stable by 0.07 eV where it comes nearest. In that state, with one unpaired electron and 57% of the atoms' spin on one S, it has 1 S at 2.69 Å, 4 Sr at 2.73 to 2.88 Å and 4 F at 2.93 to 3.16 Å, where F had 4 Sr at 2.49 Å and 4 F at 2.89 to 2.94 Å, and lies 0.3 Å off the site. Stiff modes rule the phonons' mean energy, so the Huang–Rhys factor is a lower bound. The hole is taken from its band's edge, though by this method it first traps itself in this crystal, by 0.18 eV, which would lower the zero-phonon line by as much. In our tests in GaN, this method's emission peaks were 0.15 to 0.9 eV too low.", "At a charge of +3 it has moved so far that it is really an interstitial beside a vacancy. Only the nearest neighbours are listed, so longer bonds may be left out.", "With two or more holes, this defect may have a lower structure than the search found, since the atoms around it can then bond or move in more ways than were tried. So the values that this is likeliest to change aren't given, and the others are for the structures that were found."]}, "run_times": {"this_property": ["Our DFT code, r²SCAN single point (20 atoms, 24 k-points): 19 s on 4 vCPUs (AMD EPYC).", "Our DFT code, r²SCAN single point (20 atoms, 100 k-points): 16 s on 16 vCPUs (AMD EPYC).", "Our DFT code, r²SCAN single point with band energies, 3 runs (20 atoms, 24 k-points): from 8 s (bands at 15 k-points) to 13 s (bands at 70 k-points) on 16 vCPUs (AMD EPYC), summing to 33 s.", "Our DFT code, HSE06 single point with band energies (20 atoms, 24 k-points, bands at 3 k-points): 2.0 min on 32 vCPUs (Intel Xeon).", "Our DFT code, r²SCAN single point with band energies (20 atoms, 50 k-points, bands at 4 k-points): 13 s on 16 vCPUs (Intel Xeon).", "Our DFT code, r²SCAN DFPT Γ-point phonons, permittivity and Born charges with their ground state (20 atoms, 36 k-points, further k-points of its own for the field's response): 4.0 min on 16 vCPUs (Intel Xeon).", "pydefect, finite-size charge corrections, 28 runs: 1 to 3 s each on 4 vCPUs, summing to 61 s.", "Our DFT code, r²SCAN+rVV10 single point, 7 runs (80 atoms, 1 k-point): from 28 s (charged cell) to 1.9 min (spin-polarised, charged cell) on 4 vCPUs (Intel Xeon), summing to 7.8 min.", "Our DFT code, r²SCAN+rVV10 single point with band energies, 2 runs (20 atoms, 50 k-points): 39 s (bands at 4 k-points) and 57 s (bands at 14 k-points) on 4 vCPUs (Intel Xeon).", "Its runs, timed or not, include those on the perfect crystal, and any on an element, but not those behind its hull of competing phases."]}}